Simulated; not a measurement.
{"material": "amorphous As₅S₈₅Se₁₀", "nominal_atomic_percent": {"As": 5.0, "S": 85.0, "Se": 10.0}, "how_its_cells_were_made": "A learned potential (a NEP) cooled 6 melts of about 100 atoms (starting temperature 1200 K) at 0.7 K/ps, under 0.3 GPa, and another, PET-MAD, annealed them. VASP, in r²SCAN+rVV10 without spin, then relaxed each glass's atoms and volume at 0 K. The melts were cooled under a load, which was chosen to bring six trial glasses near their measured densities. So fast a quench leaves more disorder than a real glass has, and the composition may really crystallise or unmix.", "cell": "Number 6 of 6. One cell's values scatter about the glass's.", "atoms_in_the_cell": {"As": 6, "S": 86, "Se": 10}, "structure": {"method": "A learned potential's quench, last relaxed in r²SCAN+rVV10 by our DFT code.", "cubic_cell_side_angstrom": 14.056, "positions_angstrom": {"As": [[8.13, 11.91, 3.42], [6.76, 1.9, 10.05], [11.9, 10.42, 8.47], [9.75, 11.71, 12.36], [7.17, 8.68, 11.51], [2.89, 2.22, 7.34]], "S": [[7.72, 13.99, 10.55], [6.06, 12.28, 2.48], [13.29, 13.44, 2.99], [6.0, 5.6, 7.97], [9.34, 6.21, 0.88], [13.07, 8.56, 4.13], [4.16, 11.52, 5.6], [5.34, 8.92, 2.35], [2.17, 12.05, 5.34], [3.69, 0.87, 1.84], [2.02, 2.02, 1.72], [5.55, 13.94, 13.28], [9.58, 9.52, 1.2], [0.43, 1.91, 5.06], [10.57, 6.06, 13.27], [13.31, 7.24, 8.06], [12.86, 6.14, 1.84], [9.92, 8.29, 5.51], [9.16, 7.85, 10.8], [4.24, 4.6, 12.4], [8.58, 3.64, 6.52], [3.26, 8.89, 9.58], [5.04, 1.49, 0.37], [6.07, 4.65, 11.44], [13.28, 12.05, 11.72], [7.46, 10.43, 5.06], [8.62, 4.58, 4.63], [9.05, 13.91, 8.92], [0.75, 10.85, 1.7], [8.8, 12.14, 7.93], [8.62, 2.12, 2.44], [4.53, 1.45, 10.49], [5.14, 2.06, 6.91], [12.82, 8.16, 2.1], [7.17, 3.02, 12.03], [5.88, 10.59, 1.31], [1.43, 11.76, 7.23], [0.56, 1.09, 0.52], [9.17, 13.02, 0.1], [10.82, 0.21, 0.26], [13.82, 3.54, 4.01], [2.19, 11.88, 0.67], [5.9, 10.87, 9.03], [5.61, 7.12, 6.66], [11.53, 8.11, 8.48], [10.17, 2.93, 10.08], [2.62, 4.49, 7.34], [8.31, 8.7, 4.32], [11.73, 4.53, 6.25], [8.1, 13.81, 4.69], [2.49, 2.01, 5.11], [12.5, 3.53, 7.93], [13.03, 11.9, 1.63], [9.55, 0.92, 3.81], [5.25, 13.21, 5.44], [3.06, 6.39, 4.58], [2.62, 8.35, 4.06], [2.26, 11.12, 12.82], [0.78, 9.81, 7.3], [1.01, 5.87, 13.49], [8.34, 7.99, 0.66], [3.29, 8.56, 2.15], [1.56, 2.16, 11.63], [4.38, 6.05, 13.87], [11.53, 0.47, 6.85], [4.38, 13.78, 11.57], [10.47, 2.02, 13.48], [1.07, 5.21, 10.22], [9.32, 5.98, 11.66], [5.38, 0.08, 7.34], [3.94, 10.76, 9.86], [5.1, 6.3, 4.82], [0.61, 2.22, 9.85], [11.39, 12.83, 5.7], [13.24, 12.55, 4.84], [6.68, 9.04, 9.24], [11.44, 9.56, 4.84], [7.39, 3.43, 3.49], [1.24, 12.38, 11.52], [0.77, 5.64, 1.49], [1.45, 7.78, 13.1], [11.58, 4.36, 9.54], [0.11, 2.43, 13.15], [2.93, 5.06, 9.3], [9.69, 10.64, 9.04], [13.47, 5.09, 5.34]], "Se": [[7.46, 10.93, 12.31], [0.33, 7.25, 10.07], [3.8, 7.9, 12.92], [12.71, 10.11, 10.76], [0.5, 0.22, 8.85], [11.18, 1.49, 11.37], [12.24, 13.82, 8.85], [8.2, 5.3, 7.9], [10.87, 9.88, 13.49], [2.64, 8.62, 7.46]]}}, "density": {"method": "The volume that VASP's r²SCAN+rVV10 gave after the learned potential's quench.", "known_error": "It was about 4% under the measured density in 32 chalcogenide glasses and films.", "g_per_cm3": 2.39}, "thermal_conductivity": {"method": "Calculated by the harmonic theory of Allen and Feldman, in r²SCAN+rVV10 without spin, by our plane-wave PAW DFT code. That relaxed the cell's atoms again at its volume, to 0.003 eV/Å, and found its force constants by perturbation theory, at 300 eV and Γ. They were interpolated to 4×4×4 wavevectors, with the long-ranged forces of the Born charges. A mode's diffusivity sums its couplings to the others by the heat flux, and we gave that sum's delta function a Gaussian's standard deviation of 0.6 meV, which is four spacings of the lower half of the modes. The modes have Bose–Einstein statistics, and the structure is frozen at every temperature. Anharmonicity, the long free paths of sound waves, any electrons' heat and a film's interfaces are left out.", "known_error": "It usually reads low, and it failed its check on changes. For about 35 chalcogenide glasses and films at room temperature, it gave a median of about 0.75 of the measured value, and 0.6 to 1.15 for eight in ten. Most bulk selenides read about 0.7, as did Ge₂Sb₂Te₅, the best-measured film, while one laboratory's films and two Te-rich glasses mostly read high. It followed the changes among bulk Ge–Ga–Se glasses, but among like tellurides it did worse than assuming none. Other temperatures are unchecked, and many such glasses soften or crystallise below 600 K.", "at_300_k_w_per_m_k": 0.151, "along_x_y_and_z_at_300_k_w_per_m_k": [0.156, 0.143, 0.153], "by_temperature_w_per_m_k": {"100 K": 0.135, "150 K": 0.144, "200 K": 0.148, "250 K": 0.15, "300 K": 0.151, "400 K": 0.152, "500 K": 0.152, "600 K": 0.153}}, "dielectric_response": {"method": "Perturbation theory in r²SCAN+rVV10 by our DFT code, on one shifted k-point, with the ions' part from the harmonic modes at Γ. One soft mode can dominate that part in a cell.", "known_error": "These weren't checked against measurements, and defect levels in a quenched cell's gap can inflate them. In 99 chalcogenide cells the electronic constant was a median 6% above that of a method in VASP, and the static one 9%.", "electronic_dielectric_constant": 5.02, "static_dielectric_constant": 5.45, "mean_born_charges_e": {"As": 1.52, "S": -0.1, "Se": -0.05}}, "run_times": ["r²SCAN+rVV10 relaxation, perturbation theory with a field and Allen–Feldman sums in our DFT code (102 atoms): 578 s on 16 vCPUs (AMD EPYC)."]}